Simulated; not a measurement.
{"material": "amorphous Sb₂₇Ge₅Te₅₆S₁₂", "nominal_atomic_percent": {"Ge": 5.0, "S": 12.0, "Sb": 27.0, "Te": 56.0}, "how_its_cells_were_made": "A learned potential (a NEP) cooled 6 melts of about 100 atoms (starting temperature 1200 K) at 0.7 K/ps, under 0.3 GPa, and another, PET-MAD, annealed them. VASP, in r²SCAN+rVV10 without spin, then relaxed each glass's atoms and volume at 0 K. The melts were cooled under a load, which was chosen to bring six trial glasses near their measured densities. So fast a quench leaves more disorder than a real glass has, and the composition may really crystallise or unmix.", "cell": "Number 6 of 6. One cell's values scatter about the glass's.", "atoms_in_the_cell": {"Ge": 5, "S": 12, "Sb": 28, "Te": 57}, "structure": {"method": "A learned potential's quench, last relaxed in r²SCAN+rVV10 by our DFT code.", "cubic_cell_side_angstrom": 15.056, "positions_angstrom": {"Ge": [[7.06, 8.86, 1.61], [14.41, 4.91, 0.56], [0.24, 2.8, 1.54], [13.84, 5.05, 13.19], [4.38, 10.85, 10.87]], "S": [[10.01, 12.12, 11.08], [6.3, 11.1, 12.1], [4.61, 12.28, 9.16], [2.75, 13.94, 0.1], [5.78, 8.94, 3.46], [0.49, 6.73, 1.14], [4.68, 6.59, 6.1], [9.2, 3.19, 2.4], [11.82, 4.16, 5.4], [13.07, 7.12, 13.2], [0.24, 4.91, 11.44], [11.73, 7.44, 5.26]], "Sb": [[3.19, 14.55, 2.46], [6.77, 2.9, 2.39], [13.27, 5.78, 4.22], [7.13, 8.66, 12.1], [8.97, 5.9, 7.61], [8.59, 1.52, 6.92], [13.61, 4.39, 9.68], [14.52, 8.08, 10.99], [3.87, 11.66, 14.91], [2.57, 5.5, 14.37], [7.2, 13.29, 3.44], [10.71, 9.71, 10.99], [13.72, 8.56, 6.78], [14.85, 8.64, 14.58], [10.39, 9.01, 3.62], [11.94, 2.46, 3.65], [9.89, 1.87, 0.3], [0.11, 12.66, 0.7], [14.12, 1.32, 12.84], [6.51, 6.71, 4.29], [13.44, 0.87, 7.48], [2.31, 12.64, 8.06], [5.01, 4.25, 6.82], [7.78, 3.43, 10.82], [13.54, 12.38, 9.19], [2.78, 8.18, 7.82], [7.89, 12.11, 9.82], [9.48, 12.99, 14.53]], "Te": [[14.83, 2.6, 4.08], [2.13, 7.96, 12.98], [2.91, 4.78, 8.95], [2.05, 1.93, 13.14], [10.19, 14.54, 1.76], [2.86, 15.05, 6.64], [11.63, 10.41, 7.37], [12.3, 8.85, 1.43], [9.97, 0.14, 12.63], [8.61, 10.94, 1.85], [14.73, 10.09, 4.58], [6.66, 5.55, 9.3], [2.28, 5.24, 3.39], [3.78, 3.15, 4.37], [8.37, 9.06, 9.45], [13.61, 10.46, 12.21], [5.39, 8.71, 14.72], [12.47, 11.64, 1.46], [3.8, 10.32, 6.29], [4.77, 4.53, 12.73], [2.36, 11.44, 12.4], [1.72, 10.36, 1.28], [0.87, 13.86, 10.5], [13.68, 1.03, 0.57], [4.44, 8.36, 10.2], [12.56, 13.97, 12.96], [10.77, 0.5, 5.38], [0.58, 9.84, 8.83], [9.2, 13.31, 7.45], [9.1, 5.29, 12.64], [8.07, 4.1, 5.6], [4.83, 14.91, 12.07], [0.56, 4.54, 7.54], [12.26, 6.91, 9.46], [0.58, 13.73, 3.24], [4.08, 1.95, 10.35], [6.78, 13.84, 0.02], [8.61, 6.8, 1.79], [7.02, 1.56, 14.76], [6.85, 12.44, 6.14], [14.45, 13.4, 6.65], [10.01, 2.84, 9.16], [9.56, 9.12, 13.5], [0.39, 1.36, 9.52], [4.6, 12.1, 3.05], [4.06, 6.47, 1.55], [11.77, 11.39, 4.66], [6.94, 5.19, 14.45], [12.05, 5.32, 1.65], [5.1, 0.8, 8.01], [11.98, 3.35, 12.52], [8.09, 8.15, 6.13], [2.73, 2.38, 0.74], [11.77, 14.64, 9.33], [2.11, 8.7, 4.74], [6.39, 0.89, 4.36], [7.34, 14.91, 10.92]]}}, "density": {"method": "The volume that VASP's r²SCAN+rVV10 gave after the learned potential's quench.", "known_error": "It was about 4% under the measured density in 32 chalcogenide glasses and films.", "g_per_cm3": 5.56}, "thermal_conductivity": {"method": "Calculated by the harmonic theory of Allen and Feldman, in r²SCAN+rVV10 without spin, by our plane-wave PAW DFT code. That relaxed the cell's atoms again at its volume, to 0.003 eV/Å, and found its force constants by perturbation theory, at 300 eV and Γ. They were interpolated to 4×4×4 wavevectors. The long-ranged forces of the Born charges are left out in this cell, where the filled and empty levels at that k-point, which may be a defect's, lie within 0.5 eV, and the levels there are smeared by 0.05 eV. A mode's diffusivity sums its couplings to the others by the heat flux, and we gave that sum's delta function a Gaussian's standard deviation of 0.28 meV, which is four spacings of the lower half of the modes. The modes have Bose–Einstein statistics, and the structure is frozen at every temperature. Anharmonicity, the long free paths of sound waves, any electrons' heat and a film's interfaces are left out.", "known_error": "It usually reads low, and it failed its check on changes. For about 35 chalcogenide glasses and films at room temperature, it gave a median of about 0.75 of the measured value, and 0.6 to 1.15 for eight in ten. Most bulk selenides read about 0.7, as did Ge₂Sb₂Te₅, the best-measured film, while one laboratory's films and two Te-rich glasses mostly read high. It followed the changes among bulk Ge–Ga–Se glasses, but among like tellurides it did worse than assuming none. Other temperatures are unchecked, and many such glasses soften or crystallise below 600 K.", "cautions": ["Some of these results are doubtful; see the notes after them."], "at_300_k_w_per_m_k": 0.146, "along_x_y_and_z_at_300_k_w_per_m_k": [0.145, 0.144, 0.149], "by_temperature_w_per_m_k": {"100 K": 0.138, "150 K": 0.143, "200 K": 0.145, "250 K": 0.146, "300 K": 0.146, "400 K": 0.147, "500 K": 0.147, "600 K": 0.147}, "notes_on_the_results": {"cautions": ["In this cell, some interpolated modes away from Γ are imaginary, and are left out."]}}, "run_times": ["r²SCAN+rVV10 relaxation, perturbation theory and Allen–Feldman sums in our DFT code (102 atoms): 2,708 s on 16 vCPUs (AMD EPYC)."]}